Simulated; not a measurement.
{"formula": "CsCuHfSe2S", "space_group": "Cmcm", "property": "relaxed structure and formation energy", "method": {"name": "r²SCAN+rVV10", "program": "dft"}, "notes": ["A learned potential took the relaxation's first steps, and DFT finished it. No distortion of lower symmetry was looked for, except any that an order of spins or orbitals brings, so the crystal may be unstable against one.", "The values with spin–orbit coupling rest on a further run, with no atom moved. All the others leave it out.", "The hull is built from a list of measured and predicted phases of these elements, in the same method. Most of those were relaxed by a learned potential and then loosely by DFT, which in a few left the potential's cell as it was.", "In our tests the cohesive energies of 22 transition metals missed by 0.4 eV per atom on average, and a compound carries its elements' errors in proportion.", "Our list of phases has no other structure of this formula, so none was compared.", "r²SCAN+rVV10 puts Cu's and Ag's filled d levels too high, so such a compound's gap is typically 0.6 to 1.1 eV too narrow, and can close."], "structure": {"cell": {"a": 3.836, "b": 15.682, "c": 9.915}, "sites": [["Cs", "4c", 0, 0.2624, 0.25], ["Cu", "4c", 0, 0.5329, 0.25], ["Hf", "4a", 0, 0, 0], ["Se", "8f", 0, 0.3837, 0.5473], ["S", "4c", 0, 0.9501, 0.25]], "relaxed_in": "r²SCAN+rVV10", "before_relaxation": {"source": "a calculated one from the Open Quantum Materials Database", "space_group": "Cmcm", "cell": {"a": 3.877, "b": 16.067, "c": 9.949}, "sites": [["Cs", "4c", 0, 0.2607, 0.25], ["Cu", "4c", 0, 0.5305, 0.25], ["Hf", "4a", 0, 0, 0], ["Se", "8f", 0, 0.386, 0.5468], ["S", "4c", 0, 0.9494, 0.25]]}}, "values": {"formation_energy_eV_per_atom": -1.385, "energy_above_hull_meV_per_atom": 0, "cohesive_energy_eV_per_atom": 4.73, "band_gap_eV": 0.75, "gap_is_direct": true, "least_direct_gap_eV": 0.75, "density_g_per_cm3": 6.29, "volume_Å3_per_atom": 24.85, "magnetic_order": "none", "formation_energy_with_spin_orbit_eV_per_atom": -1.383, "band_gap_with_spin_orbit_eV": 0.74, "least_direct_gap_with_spin_orbit_eV": 0.74, "dimensions_of_bonding": 3, "is_polar": false, "nearest_neighbours_Å": {"Cu–S": 2.32, "Cu–Se": 2.4, "Hf–S": 2.6, "Cs–Se": 3.51}, "neighbours": {"Cs": "6 Se (2 at 3.51 and 4 at 3.60 Å) and 2 S at 3.51 Å", "Cu": "2 S at 2.32 Å, 2 Se at 2.40 Å and 4 Hf at 3.18 Å [CuS₂Se₂ tetrahedron, angles 108 to 114°]", "Hf": "2 S at 2.60 Å, 4 Se at 2.69 Å and 4 Cu at 3.18 Å [HfS₂Se₄ octahedron]", "Se": "1 Cu at 2.40 Å, 2 Hf at 2.69 Å and 3 Cs (1 at 3.51 and 2 at 3.60 Å)", "S": "2 Cu at 2.32 Å (112° apart), 2 Hf at 2.60 Å and 2 Cs at 3.51 Å"}, "shortest_distances_of_other_pairs_Å": {"Cs–Cs": 3.84, "Cu–Cu": 3.84, "Hf–Hf": 3.84}, "lowest_mixture_of_other_formulas": [{"formula": "CsCuHfSe3", "space_group": "Cmcm", "share_of_atoms": 0.667, "formation_energy_eV_per_atom": -1.319, "structure_is_from": "OQMD"}, {"formula": "CsCuHfS3", "space_group": "Cmcm", "share_of_atoms": 0.333, "formation_energy_eV_per_atom": -1.507, "structure_is_from": "OQMD"}], "energy_above_that_mixture_meV_per_atom": -4}, "notes_on_the_results": {"notes": ["Through its 2 Se and 2 S, Cu shares edges with 4 Hf, and corners with 2 Cu (Cu–S–Cu 112°). Through its 4 Se and 2 S, Hf shares edges with 4 Cu and 2 Hf, and corners with 2 Hf (Hf–S–Hf 145°). That count leaves out Cs.", "The formation energy is relative to bcc Cs, fcc Cu, hcp Hf, trigonal Se and orthorhombic S₈.", "No moments survive from a start with parallel spins.", "The band gap is direct, at Γ."], "on_the_method": {"known_error": "On compounds with a large volume per atom in our tests, it missed measured formation enthalpies by 0.06 eV per atom and volumes by 1.7% on average. Its competing phases and elements may have used any of our builds. Put on one zero, their energies agreed within 0.13 meV per atom in nine of ten, but about one magnetic run in fifty ended in another state."}}, "run_times": {"relaxation_and_ground_state": ["The learned potential PET-MAD, first guess at the structure, which DFT may not use (12 atoms): 14 s on 4 vCPUs (Intel Xeon).", "r²SCAN+rVV10 single point, 4 runs (12 atoms): from 7 s (40 k-points) to 15 s (160 k-points) on 4 vCPUs (AMD EPYC), summing to 45 s.", "r²SCAN+rVV10 relaxation (12 atoms, 81 k-points, 6 steps): 14 s on 16 vCPUs (Intel Xeon).", "r²SCAN+rVV10 single point with band energies (12 atoms, 80 k-points, bands at 99 k-points): 14 s on 16 vCPUs (Intel Xeon).", "r²SCAN+rVV10 single point with band energies (12 atoms, 80 k-points, bands at 8 k-points): 32 s on 4 vCPUs (Intel Xeon).", "r²SCAN+rVV10+SOC single point with band energies (12 atoms, 40 k-points, bands at 9 k-points): 19 s on 16 vCPUs (Intel Xeon).", "Together these used 19 vCPU-minutes."]}}